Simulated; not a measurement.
{"formula": "Ba2ZnIn4Al3", "space_group": "P-4m2", "property": "relaxed structure and formation energy", "method": {"name": "r²SCAN", "program": "dft", "known_error": "On alloys and other crystals with few anions or none in our tests, it missed measured formation enthalpies by 0.05 eV per atom and volumes by 1.5% on average. Its competing phases and elements may have used any of our builds. Put on one zero, their energies agreed within 0.13 meV per atom in nine of ten, but about one magnetic run in fifty ended in another state."}, "notes": ["A learned potential took the relaxation's first steps, and DFT finished it. No distortion of lower symmetry was looked for, except any that an order of spins or orbitals brings, so the crystal may be unstable against one.", "The hull is built from a list of measured and predicted phases of these elements, in the same method. Most of those were relaxed by a learned potential and then loosely by DFT, which in a few left the potential's cell as it was.", "The states at the Fermi level are averaged over about 0.1 eV.", "A label such as In1 counts that element's sites, in the structure's order.", "Our list of phases has no other structure of this formula, so none was compared."], "values": {"formation_energy_eV_per_atom": -0.385, "energy_above_hull_meV_per_atom": 24, "cohesive_energy_eV_per_atom": 2.98, "band_gap_eV": 0.0, "states_at_fermi_level_per_eV_per_atom": 0.31, "unenhanced_sommerfeld_coefficient_mJ_per_K2_per_mol_of_atoms": 0.73, "density_g_per_cm3": 5.55, "volume_Å3_per_atom": 26.36, "magnetic_order": "none", "dimensions_of_bonding": 3, "is_polar": false, "nearest_neighbours_Å": {"In–Al": 2.76, "Zn–In": 2.8, "Ba–In": 3.63}, "neighbours": {"Ba": "8 In (4 at 3.63 and 4 at 3.81 Å), 6 Al (4 at 3.64 and 2 at 3.72 Å) and 2 Zn at 3.72 Å", "Zn": "4 In at 2.80 Å, 4 Al at 3.36 Å and 4 Ba at 3.72 Å", "In1 and In2": "4 Al at 2.86 Å, 4 In at 3.36 Å and 4 Ba at 3.81 Å [distorted cuboctahedron]", "In3": "3 Al (1 at 2.76 and 2 at 2.80 Å), 2 Zn at 2.80 Å and 4 Ba at 3.63 Å", "Al1": "4 In at 2.80 Å, 4 Zn at 3.36 Å and 4 Ba at 3.72 Å", "Al2": "5 In (1 at 2.76 and 4 at 2.86 Å) and 4 Ba at 3.64 Å"}, "lowest_mixture_of_other_formulas": [{"formula": "BaZnIn3", "space_group": "I4mm", "share_of_atoms": 0.5, "formation_energy_eV_per_atom": -0.479, "structure_is_from": "the Materials Project"}, {"formula": "BaAl4", "space_group": "I4/mmm", "share_of_atoms": 0.375, "formation_energy_eV_per_atom": -0.28, "structure_is_from": "the Materials Project"}, {"formula": "BaIn4", "space_group": "I4/mmm", "share_of_atoms": 0.125, "formation_energy_eV_per_atom": -0.513, "structure_is_from": "the Materials Project"}], "energy_above_that_mixture_meV_per_atom": 24}, "structure": {"cell": {"a": 4.753, "c": 11.666}, "sites": [["Ba", "2g", 0, 0.5, 0.245], ["Zn", "1a", 0, 0, 0], ["In", "1c", 0.5, 0.5, 0.5], ["In", "1d", 0, 0, 0.5], ["In", "2g", 0, 0.5, 0.8723], ["Al", "1b", 0.5, 0.5, 0], ["Al", "2g", 0, 0.5, 0.6361]], "relaxed_in": "r²SCAN", "before_relaxation": {"source": "a calculated one from the Alexandria database", "space_group": "P-4m2", "cell": {"a": 4.825, "c": 11.565}, "sites": [["Ba", "2g", 0, 0.5, 0.2443], ["Zn", "1a", 0, 0, 0], ["In", "1c", 0.5, 0.5, 0.5], ["In", "1d", 0, 0, 0.5], ["In", "2g", 0, 0.5, 0.8736], ["Al", "1b", 0.5, 0.5, 0], ["Al", "2g", 0, 0.5, 0.6354]]}}, "notes_on_the_results": {"notes": ["The formation energy is relative to bcc Ba, hcp Zn, tetragonal In and fcc Al.", "No moments survive from a start with parallel spins."]}, "run_times": {"relaxation_and_ground_state": ["The learned potential PET-MAD, first guess at the structure, which DFT may not use (10 atoms): 17 s on 4 vCPUs (AMD EPYC).", "r²SCAN single point, 4 runs (10 atoms): from 13 s (32 k-points, spin-polarised) to 25 s (384 k-points) on 4 vCPUs (AMD EPYC), summing to 71 s.", "r²SCAN relaxation, 2 runs (10 atoms, 5 steps): 9 s (144 k-points) and 15 s (384 k-points) on 16 vCPUs (AMD EPYC).", "r²SCAN single point with band energies (10 atoms, 192 k-points, bands at 104 k-points): 11 s on 16 vCPUs (AMD EPYC).", "Together these used 15 vCPU-minutes."]}}